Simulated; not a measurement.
{"formula": "Sc8FeGa2", "space_group": "C2/m", "property": "electric field gradients and quadrupole couplings", "method": {"name": "r²SCAN", "program": "dft", "known_error": "In our tests on 74 crystals, none a known magnet or with a U, 83 quadrupole couplings lay typically 10% from the measured ones, but small ones can be far off, and in four salts with nearly degenerate d orbitals Fe's Mössbauer splittings were mostly 1.6 to 3 times too large."}, "notes": ["The gradients are for atoms at rest. Vzz is the tensor's principal value of largest size. A coupling is the size of eQVzz/h, for the isotope's tabulated quadrupole moment Q (Stone, IAEA, INDC(NDS)-0833, 2021). A site's number counts its element's sites in the structure's order.", "The gradients are those of the magnetic state, whose order, uneven filling of the orbitals or slight distortion can give a site a gradient or an asymmetry that the structure's symmetry forbids. Where it makes a site's atoms differ, the largest is given. An NQR line leaves out the hyperfine field of that order, which would split it.", "The remaining notes are on the crystal's structure and ground state.", "r²SCAN puts the magnetic metals Cr, Fe and Co too low in energy beside many of their compounds, so one that has been made can seem unstable, most of all where that element is among its competing phases.", "r²SCAN can give a metal moments that are too large, or that the real one lacks, and can choose the wrong order."], "caution": "Some of these results are doubtful; see the notes after them.", "values": {"sites": {"Sc1": {"Vzz_1e21_V_per_m2": 1.67, "asymmetry": 0.93, "isotope": "45Sc", "quadrupole_coupling_size_MHz": 8.86, "highest_NQR_line_MHz": 1.72}, "Sc2": {"Vzz_1e21_V_per_m2": -2.52, "asymmetry": 0.28, "isotope": "45Sc", "quadrupole_coupling_size_MHz": 13.4, "highest_NQR_line_MHz": 2.85}, "Sc3": {"Vzz_1e21_V_per_m2": -1.53, "asymmetry": 0.61, "isotope": "45Sc", "quadrupole_coupling_size_MHz": 8.15, "highest_NQR_line_MHz": 1.68}, "Sc4": {"Vzz_1e21_V_per_m2": 2.05, "asymmetry": 0.61, "isotope": "45Sc", "quadrupole_coupling_size_MHz": 10.9, "highest_NQR_line_MHz": 2.24}, "Fe": {"Vzz_1e21_V_per_m2": -4.71, "asymmetry": 0.5}, "Ga": {"Vzz_1e21_V_per_m2": -2.65, "asymmetry": 0.72, "Vzz_axis": "along b", "isotope": "69Ga", "quadrupole_coupling_size_MHz": 11.0, "highest_NQR_line_MHz": 5.93}}}, "structure": {"cell": {"a": 15.894, "b": 4.893, "c": 6.354, "beta": 112.9}, "sites": [["Sc", "4i", 0.0981, 0, 0.4162], ["Sc", "4i", 0.1486, 0, 0.9338], ["Sc", "4i", 0.304, 0, 0.7353], ["Sc", "4i", 0.4871, 0, 0.2224], ["Fe", "2a", 0, 0, 0], ["Ga", "4i", 0.3224, 0, 0.3114]], "relaxed_in": "r²SCAN", "starting_structure": "a calculated one from the Alexandria database"}, "ground_state": {"method": "r²SCAN", "program": "dft", "energy_above_hull_meV_per_atom": 66, "magnetic_order": "ferrimagnetic"}, "notes_on_the_results": {"notes": ["By Löwdin's projections, Ga's p orbital along the axis of Vzz holds 1.08 electrons, and the two across it 1.01 each on average. These counts move charge from anions to cations, so they compare only between sites with like neighbours, and to about 0.03 electron. In our tests an imbalance of under 0.2 electron followed the gradient poorly.", "At Sc1, Sc2, Sc3, Sc4 and Fe, a coarser mesh of k-points may change the gradient by up to a quarter, or by 0.04 × 10²¹ V/m² where it is small.", "Where the asymmetry is near 1, Vzz's sign and axis say little."]}, "run_times": {"this_property": ["r²SCAN single point with electric field gradients, 2 runs (11 atoms, spin-polarised): 56 s (384 k-points) and 2.4 min (960 k-points) on 16 vCPUs (AMD EPYC).", "r²SCAN single point (11 atoms, 384 k-points, spin-polarised): 71 s on 16 vCPUs (AMD EPYC).", "Together these used 72 vCPU-minutes."]}}